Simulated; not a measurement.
{"formula": "C10H24Cl3CuN", "space_group": "P-1", "property": "refractive index and optical absorption", "method": {"name": "r²SCAN+rVV10 by independent particles, moved to HSE06's gap, without excitons, local fields, phonons or spin–orbit coupling", "program": "dft", "known_error": "We have no test on magnets, and in our tests on 54 other crystals with direct gaps over 1.2 eV, it missed the refractive index measured below the gap by 3% on average."}, "notes": ["In a magnet one shift for all transitions is crude, and those within an ion's own shell, which colour many such crystals, are missing. Local fields, which are strong in a molecule or a molecular ion, would lower the index most along its bonds, and can halve the birefringence.", "The onsets share the error of HSE06's gap. In our tests on 44 magnetic insulators of 3d metals, HSE06 missed the measured gap, mostly an edge of absorption, by 0.7 eV on average, and was usually too wide.", "Coordinates of k are in the reciprocal axes of the conventional cell.", "The remaining notes are on the crystal's structure and ground state.", "r²SCAN binds monovalent Cu in halides too weakly against divalent Cu and the metal, by 0.3 to 0.5 eV for each Cu atom in our tests against measurement. So it makes the real CuCl, CuBr and CuI unstable, and halides with less Cu too stable.", "Without a U, the gap in r²SCAN+rVV10 of a compound with moments on an open d shell can be several times too narrow.", "r²SCAN+rVV10 can choose the wrong magnetic order, or give one to a crystal that really has none."], "caution": "The crystal's structure or ground state is in some doubt; see the notes after the results.", "structure": {"cell": {"a": 7.774, "b": 9.926, "c": 10.461, "alpha": 72.33, "beta": 69.12, "gamma": 74.36}, "sites": [["N", "2i", 0.2002, 0.3069, 0.2255], ["H", "2i", -0.0601, 0.164, 0.4697], ["H", "2i", -0.0228, 0.3062, 0.1595], ["H", "2i", 0.075, 0.4659, 0.7613], ["H", "2i", 0.2092, 0.8299, 0.6264], ["H", "2i", 0.13, 0.5663, 0.5845], ["H", "2i", 0.0168, 0.0686, 0.3332], ["H", "2i", 0.1326, 0.32, 0.434], ["H", "2i", 0.2678, 0.5553, 0.6908], ["H", "2i", 0.2127, 0.4115, 0.1703], ["H", "2i", 0.1791, 0.2931, 0.9695], ["H", "2i", 0.3385, 0.4954, 0.2885], ["H", "2i", 0.2498, 0.0555, 0.4262], ["H", "2i", 0.3652, 0.3799, 0.9377], ["H", "2i", 0.2861, 0.1074, 0.1689], ["H", "2i", 0.3471, 0.1224, 0.5168], ["H", "2i", 0.3204, 0.2486, 0.7159], ["H", "2i", 0.4064, 0.8437, 0.109], ["H", "2i", 0.4332, 0.3701, 0.4186], ["H", "2i", 0.4452, 0.8421, 0.3345], ["H", "2i", 0.4685, 0.202, 0.1302], ["H", "2i", 0.5084, 0.3348, 0.6861], ["H", "2i", 0.5277, 0.3538, 0.2415], ["H", "2i", 0.4794, 0.095, 0.3469], ["H", "2i", 0.5926, 0.9298, 0.0785], ["Cu", "2i", 0.0784, 0.835, 0.0895], ["C", "2i", -0.0644, 0.1673, 0.3656], ["C", "2i", -0.0069, 0.3027, 0.26], ["C", "2i", 0.1252, 0.5628, 0.6911], ["C", "2i", 0.2606, 0.2852, 0.3558], ["C", "2i", 0.3214, 0.2752, 0.9762], ["C", "2i", 0.3265, 0.2131, 0.127], ["C", "2i", 0.3388, 0.1296, 0.4128], ["C", "2i", 0.3986, 0.3827, 0.3226], ["C", "2i", 0.4586, 0.2325, 0.7289], ["C", "2i", 0.5479, 0.8255, 0.1174], ["Cl", "2i", 0.064, 0.7465, 0.3119], ["Cl", "2i", 0.1482, 0.9674, 0.8638], ["Cl", "2i", 0.2326, 0.6316, 0.0208]], "relaxed_in": "r²SCAN+rVV10", "starting_structure": "a measured one from the Crystallography Open Database"}, "values": {"refractive_index_at_long_wavelengths": 1.65, "electronic_permittivity": 2.71, "refractive_index_at_589_nm": 1.68, "refractive_index_at_589_nm_by_polarisation": {"at 20° from a": 1.6, "at 37° from c": 1.69, "at 50° from b": 1.74}, "birefringence_at_long_wavelengths": 0.102, "birefringence_at_589_nm": 0.137, "abbe_number": 22, "onset_of_direct_absorption_at_1_per_μm_eV": 3.14, "onset_above_band_gap_eV": 0.34, "onset_of_direct_absorption_at_10_per_μm_eV": 3.16, "direct_absorption_at_589_nm_per_μm": 0, "efficiency_of_an_ideal_solar_cell_0.5_μm_thick_by_direct_absorption_percent": 2.2}, "ground_state": {"method": "r²SCAN+rVV10", "program": "dft", "energy_above_hull_meV_per_atom": 57, "magnetic_order": "ferromagnetic", "kind_of_order_is_decided_in_this_method": false}, "notes_on_the_results": {"notes": ["Every transition is moved up by 1.42 eV, which makes the least direct gap 3.14 eV, as in HSE06. The band gap in HSE06 is 2.80 eV, and without a phonon or the flip of a spin nothing is absorbed between the two.", "The transition across r²SCAN+rVV10's least direct gap, at the zone-boundary point k = (0, 0.5, 0.5), is weak: its Kane energy 2|p|²/m is 0.14 eV, as a mean over polarisations. No transition at that point up to 3.0 eV higher has a mean Kane energy of 1 eV. But absorption is strong just above that gap, so the transition across the least direct gap doesn't describe the edge.", "Some polarisation reaches 1 per μm at 3.14 eV, and each has done so by 3.98 eV. But they don't all reach it at once until 7.34 eV.", "Up to 10 eV, the mean ε₂, smoothed by 0.1 eV, has peaks of 0.95 at 4.4 eV and 0.73 at 4.8 eV.", "Sunlight (AM1.5G) offers 3.1 mA/cm² above the band gap of 2.80 eV, of which a film 500 nm thick on a mirror, with no reflection at its front, absorbs 1.0 by direct transitions. With only the radiative loss of a perfect absorber with that gap, a film's efficiency would be 2.2%.", "The remaining notes are on the crystal's structure and ground state.", "The crystal's relaxation moved far from the starting structure.", "Its volume ends 10% smaller and its cell's a ends 9% shorter than in the measured structure from which it began. The calculation leaves out thermal and zero-point expansion.", "The magnetic order is undecided, since the lowest states are too close to rank with confidence."]}, "run_times": {"this_property": ["HSE06 single point with band energies (78 atoms, 12 k-points, bands at 6 k-points, spin-polarised): 97 s on 32 vCPUs (Intel Xeon).", "r²SCAN+rVV10 single point with independent-particle optics (78 atoms, 72 k-points, 288 bands, k·p interpolation between the k-points, spin-polarised): 3.4 min on 16 vCPUs (AMD EPYC).", "r²SCAN+rVV10 single point with independent-particle optics (78 atoms, 72 k-points, 1 k-point for the optics, 99 empty bands, spin-polarised): 96 s on 16 vCPUs (AMD EPYC).", "Together these used 2.2 vCPU-hours."]}}